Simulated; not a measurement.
{"material": "amorphous Fe₆₉Ga₁₉P₁₂", "nominal_atomic_percent": {"Fe": 69.0, "Ga": 19.0, "P": 12.0}, "how_its_cells_were_made": "The learned potential PET-OMat-S 1.0 cooled 4 melts of about 100 atoms (starting temperature 1500 to 1600 K) at 17 to 18 K/ps, with its pressure corrected to DFT's, to 45% of their starting temperature, and then to 300 K in a few ps. VASP, in r²SCAN at one k-point, with collinear spin from a ferromagnetic start, then relaxed each glass's atoms and volume at 0 K. So fast a quench leaves more disorder than a real glass has, and the composition may really crystallise or unmix.", "cell": "Number 4 of 4. One cell's values scatter about the glass's.", "atoms_in_the_cell": {"Fe": 71, "Ga": 20, "P": 12}, "structure": {"method": "A learned potential's quench, relaxed in r²SCAN by VASP.", "cubic_cell_side_angstrom": 10.865, "positions_angstrom": {"Fe": [[2.05, 2.56, 2.95], [0.23, 2.03, 5.1], [8.37, 5.11, 0.99], [4.85, 6.83, 2.66], [4.2, 1.16, 10.83], [8.71, 1.94, 5.98], [6.97, 3.77, 9.6], [4.16, 1.72, 4.06], [1.47, 7.2, 7.93], [7.36, 10.61, 3.22], [6.66, 6.65, 6.0], [4.01, 1.82, 6.86], [8.99, 8.06, 5.15], [8.52, 5.71, 9.18], [10.67, 7.51, 3.47], [2.13, 10.17, 0.12], [10.47, 2.82, 1.51], [4.77, 5.11, 9.59], [8.85, 3.78, 3.2], [9.05, 6.01, 6.57], [3.03, 3.65, 5.13], [5.49, 9.15, 2.13], [0.52, 0.5, 2.32], [3.32, 3.55, 10.84], [3.47, 4.62, 2.82], [6.0, 0.66, 1.54], [4.85, 4.58, 7.03], [3.26, 8.18, 1.36], [2.43, 6.76, 3.95], [0.87, 9.79, 8.93], [3.44, 8.13, 9.48], [0.87, 4.64, 3.86], [2.53, 5.77, 6.16], [9.42, 3.49, 10.18], [4.12, 7.68, 6.45], [10.72, 1.07, 10.13], [8.68, 1.72, 8.83], [0.95, 3.51, 10.17], [4.04, 8.6, 4.15], [10.75, 10.31, 4.8], [2.09, 5.8, 9.94], [0.66, 4.33, 6.32], [6.8, 2.22, 3.49], [6.06, 9.34, 9.01], [10.5, 9.77, 0.48], [8.37, 6.11, 3.93], [8.96, 3.76, 7.59], [8.94, 10.0, 9.49], [0.11, 2.55, 8.12], [6.63, 2.45, 7.44], [2.53, 4.08, 8.19], [1.37, 6.5, 1.84], [1.77, 8.76, 5.4], [6.23, 0.92, 5.47], [7.61, 10.85, 7.67], [1.6, 0.19, 6.82], [7.29, 4.07, 5.38], [8.98, 0.79, 1.01], [9.59, 7.54, 1.11], [5.49, 7.77, 0.05], [3.38, 0.11, 2.14], [10.64, 5.62, 0.08], [3.71, 10.55, 8.76], [7.89, 7.77, 10.15], [6.14, 9.08, 6.35], [3.95, 10.36, 5.84], [7.16, 7.11, 1.82], [10.16, 7.6, 9.13], [2.27, 1.55, 9.01], [5.98, 6.95, 8.38], [10.51, 8.82, 6.91]], "Ga": [[3.87, 5.87, 0.77], [6.75, 0.99, 10.03], [0.36, 6.72, 5.65], [1.58, 9.1, 2.81], [7.59, 2.8, 1.13], [9.32, 1.34, 3.48], [1.85, 1.63, 0.64], [1.15, 7.92, 10.7], [2.11, 0.44, 4.39], [4.67, 2.72, 9.01], [4.68, 2.71, 1.88], [4.61, 5.76, 4.81], [8.3, 10.38, 5.42], [6.71, 8.12, 4.03], [10.11, 0.32, 7.41], [0.0, 5.17, 8.51], [8.13, 8.21, 7.66], [6.4, 4.78, 2.87], [9.48, 9.49, 2.77], [7.6, 9.56, 0.84]], "P": [[10.09, 5.59, 2.41], [2.57, 9.15, 7.45], [4.44, 9.81, 0.09], [6.64, 5.86, 10.64], [1.89, 2.41, 6.7], [1.55, 4.3, 1.36], [5.19, 10.63, 3.83], [7.06, 4.94, 7.51], [9.6, 3.99, 5.29], [5.45, 0.2, 7.47], [5.32, 3.01, 5.38], [3.58, 6.22, 8.14]]}}, "density": {"method": "The volume that VASP's r²SCAN gave after the learned potential's quench.", "known_error": "Against 31 measured amorphous metals it was 3% high on average, and its root-mean-square error in a change was 9%.", "g_per_cm3": 7.42}}